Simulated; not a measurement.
{"formula": "KAlTe2", "space_group": "I4/mcm", "property": "quasiparticle band gap", "method": {"name": "G₀W₀ from r²SCAN, without phonons or spin–orbit coupling, but for the values that name the coupling", "program": "dft", "known_error": "In our tests on 16 semiconductors with heavy atoms, none an oxide, G₀W₀ from r²SCAN missed the measured band gap by 0.2 eV on average without spin–orbit coupling, and by 0.13 with it."}, "notes": ["For the gap with spin–orbit coupling, each band edge is moved as the coupling moves it in r²SCAN.", "Excitons absorb light below this gap: by some tens of meV in a covalent semiconductor, by up to several tenths of an eV in an oxide, and by 1 to 4 eV where molecular ions or separate groups, such as NO₂⁻ or VO₄³⁻, hold them.", "The DFT code gives the quasiparticle levels, and our own scripts extrapolate them in plane waves and k-points and interpolate them onto a denser mesh of k-points.", "Coordinates of k are in the reciprocal axes of the conventional cell."], "structure": {"cell": {"a": 8.559, "c": 6.927}, "sites": [["K", "4a", 0, 0, 0.25], ["Al", "4b", 0, 0.5, 0.25], ["Te", "8h", 0.1654, 0.6654, 0]], "relaxed_in": "r²SCAN+rVV10", "starting_structure": "a calculated one from the Materials Project"}, "values": {"band_gap_eV": 3.08, "gap_type": "indirect", "valence_top_at": "near k = (0.26, 0.26, 0)", "conduction_bottom_at": "zone-boundary point k = (1, 0, 0)", "least_direct_gap_eV": 3.14, "least_direct_gap_at": "zone-boundary point k = (1, 0, 0)", "numerical_error_eV": 0.06, "quasiparticle_weight_at_valence_top": 0.79, "quasiparticle_weight_at_conduction_bottom": 0.79, "gap_between_the_same_states_in_r²SCAN_eV": 2.12, "gap_between_the_same_states_with_bare_exchange_eV": 7.7, "band_gap_with_spin_orbit_eV": 2.93, "valence_top_with_spin_orbit_at": "Γ", "least_direct_gap_with_spin_orbit_eV": 3.13}, "ground_state": {"method": "r²SCAN+rVV10", "program": "dft", "energy_above_hull_meV_per_atom": 0, "band_gap_eV": 2.1, "band_gap_with_spin_orbit_eV": 1.94, "magnetic_order": "none"}, "notes_on_the_results": {"notes": ["G₀W₀ starts from r²SCAN without rVV10, whose gap on this structure is 2.12 eV.", "On 27 k-points, with the screening and the empty bands cut off at 100 eV, G₀W₀'s gap is an unconverged 3.02 eV. Extrapolating the mesh, from 8 and 27 points, changes that by −0.01 eV. Extrapolating the basis, by runs with harder PAW files and cutoffs of up to 260 eV on a coarser mesh, and by a remainder that is fitted to higher cutoffs in small cells, changes it by +0.06 eV. An edge lies between the mesh's points, where the correction is interpolated. The numerical error is about ±0.06 eV, mostly from the basis."]}, "run_times": {"this_property": ["G₀W₀@r²SCAN quasiparticle energies with their ground state, 5 runs (8 atoms): from 11 s (3 k-points, 620 bands, 100 eV screening cutoff) to 35 s (3 k-points, 1,273 bands, 165 eV screening cutoff) on 4 vCPUs (AMD EPYC), summing to 1.9 min.", "G₀W₀@r²SCAN quasiparticle energies with their ground state (8 atoms, 3 k-points, 2,467 bands, 260 eV screening cutoff): 27 s on 16 vCPUs (AMD EPYC).", "r²SCAN+rVV10 single point with band energies, 2 runs (8 atoms, 32 k-points): 6 s (bands at 5 k-points) and 10 s (bands at 1 k-point) on 4 vCPUs (AMD EPYC).", "r²SCAN single point, 2 runs (8 atoms): 5 s (32 k-points) and 9 s (192 k-points) on 4 vCPUs (AMD EPYC).", "r²SCAN single point with band energies, 2 runs (8 atoms, 32 k-points): 7 s (bands at 12 k-points) and 9 s (bands at 36 k-points) on 4 vCPUs (AMD EPYC).", "r²SCAN+SOC single point with band energies (8 atoms, 32 k-points, with a search for the band edges over many further k-points): 11 s on 4 vCPUs (Intel Xeon 6975P-C).", "Together these used 19 vCPU-minutes."]}}